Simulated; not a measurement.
{"series": "Capture at the (+1/0) level of Si_In in bixbyite In₂O₃, alone and with a neighbouring defect", "what_changes": "the neighbour", "about": "These values are gathered from the members' own records, and the series may have further members that aren't given here. A pair of members is compared in the methods that have both. The methods disagree on it if two put it in opposite orders, each by more than any stated margin, and it's otherwise too close to tell if one is within that margin. Signs are counted likewise. A percentage is null where the mean size is within the margin. Agreement between methods doesn't show that they're right.", "quantities": [{"quantity": "the level above the valence band, in eV", "methods_and_checks": ["DFT, in supercells of 120 to 224 sites, with the screened hybrid HSE06, r²SCAN with 1/ε∞ of exact exchange (DD-r²SCAN), the middle-range hybrid HISS and plain r²SCAN. Each has its own band edges and its own curves, along the line between the two charges' minima. A small v is a vacancy. HSE06's levels passed their lab check, missing 55 measured ones, mostly in Si, Ge and GaN, by 0.13 eV on average (10% of the gap), while HISS's and r²SCAN's failed it. HSE06's differences within a host missed by 0.14 eV, nearly their own mean size, its only three in oxides were about 0.4 eV too shallow, and no gate oxide or silicon nitride was checked."], "members": [{"member": "Si_In–v_In", "note": "It lies on site 2 of In's 2 kinds (6 O at a mean 2.19 Å in the crystal) and site 2 of In's 2 kinds (6 O at a mean 2.19 Å in the crystal). 0 is never the stable charge. Its own record has further notes.", "HSE06": 1.96, "DD-r²SCAN": 2.43, "HISS": 2.45, "r²SCAN": 1.16}, {"member": "Si_In–Zn_In", "note": "It lies on site 2 of In's 2 kinds (6 O at a mean 2.19 Å in the crystal) and site 2 of In's 2 kinds (6 O at a mean 2.19 Å in the crystal). Its own record has further notes.", "HSE06": 0.96, "DD-r²SCAN": 1.46, "HISS": 1.37, "r²SCAN": 0.32}], "agreement": {"margin": 0.03, "all methods": {"on_each_member's_sign": {"agree": 2, "disagree": 0}, "on_each_pair's_order": {"agree": 1, "disagree": 0}}, "DD-r²SCAN against HSE06": {"on_each_member's_sign": {"agree": 2, "disagree": 0}, "on_each_pair's_order": {"agree": 1, "disagree": 0}, "mean_difference": 0.485, "mean_absolute_difference_as_percent_of_the_mean_size": 33.2, "mean_absolute_difference_in_changes_between_members_as_percent_of_their_mean_size": 3.0}, "HISS against HSE06": {"on_each_member's_sign": {"agree": 2, "disagree": 0}, "on_each_pair's_order": {"agree": 1, "disagree": 0}, "mean_difference": 0.45, "mean_absolute_difference_as_percent_of_the_mean_size": 30.8, "mean_absolute_difference_in_changes_between_members_as_percent_of_their_mean_size": 8.0}, "r²SCAN against HSE06": {"on_each_member's_sign": {"agree": 2, "disagree": 0}, "on_each_pair's_order": {"agree": 1, "disagree": 0}, "mean_difference": -0.72, "mean_absolute_difference_as_percent_of_the_mean_size": 49.3, "mean_absolute_difference_in_changes_between_members_as_percent_of_their_mean_size": 16.0}}}, {"quantity": "the mean of the two charges' relaxation energies, in eV", "methods_and_checks": ["DFT, in supercells of 120 to 224 sites, with the screened hybrid HSE06, r²SCAN with 1/ε∞ of exact exchange (DD-r²SCAN), the middle-range hybrid HISS and plain r²SCAN. Each has its own band edges and its own curves, along the line between the two charges' minima. A small v is a vacancy. These missed their lab check: 20 in HSE06, mostly in GaN, were too large by 0.17 eV on average (53% of their mean), as an offset and not a factor, though changes within a host were good to 28%."], "members": [{"member": "Si_In–v_In", "note": "It lies on site 2 of In's 2 kinds (6 O at a mean 2.19 Å in the crystal) and site 2 of In's 2 kinds (6 O at a mean 2.19 Å in the crystal). 0 is never the stable charge. Its own record has further notes.", "HSE06": 1.42, "DD-r²SCAN": 1.51, "HISS": 1.6, "r²SCAN": 1.07}, {"member": "Si_In–Zn_In", "note": "It lies on site 2 of In's 2 kinds (6 O at a mean 2.19 Å in the crystal) and site 2 of In's 2 kinds (6 O at a mean 2.19 Å in the crystal). Its own record has further notes. r²SCAN's rests on an extended curve.", "HSE06": 1.3, "DD-r²SCAN": 1.37, "HISS": 1.43, "r²SCAN": 0.92}], "agreement": {"margin": 0.03, "all methods": {"on_each_member's_sign": {"agree": 2, "disagree": 0}, "on_each_pair's_order": {"agree": 1, "disagree": 0}}, "DD-r²SCAN against HSE06": {"on_each_member's_sign": {"agree": 2, "disagree": 0}, "on_each_pair's_order": {"agree": 1, "disagree": 0}, "mean_difference": 0.08, "mean_absolute_difference_as_percent_of_the_mean_size": 5.9, "mean_absolute_difference_in_changes_between_members_as_percent_of_their_mean_size": 16.7}, "HISS against HSE06": {"on_each_member's_sign": {"agree": 2, "disagree": 0}, "on_each_pair's_order": {"agree": 1, "disagree": 0}, "mean_difference": 0.155, "mean_absolute_difference_as_percent_of_the_mean_size": 11.4, "mean_absolute_difference_in_changes_between_members_as_percent_of_their_mean_size": 41.7}, "r²SCAN against HSE06": {"on_each_member's_sign": {"agree": 2, "disagree": 0}, "on_each_pair's_order": {"agree": 1, "disagree": 0}, "mean_difference": -0.365, "mean_absolute_difference_as_percent_of_the_mean_size": 26.8, "mean_absolute_difference_in_changes_between_members_as_percent_of_their_mean_size": 25.0}}}, {"quantity": "the classical barrier to capturing an electron, in eV, where the level is in the gap and the curves give one under 2.5", "methods_and_checks": ["DFT, in supercells of 120 to 224 sites, with the screened hybrid HSE06, r²SCAN with 1/ε∞ of exact exchange (DD-r²SCAN), the middle-range hybrid HISS and plain r²SCAN. Each has its own band edges and its own curves, along the line between the two charges' minima. A small v is a vacancy. These missed their lab check: half of 16 in HSE06 were 0.12 to 2.3 eV where the measured activation energy is under 0.09, so a high one doesn't show that the real capture is slow."], "members": [{"member": "Si_In–v_In", "note": "It lies on site 2 of In's 2 kinds (6 O at a mean 2.19 Å in the crystal) and site 2 of In's 2 kinds (6 O at a mean 2.19 Å in the crystal). 0 is never the stable charge. Its own record has further notes.", "DD-r²SCAN": 0.03, "HISS": 0.04}, {"member": "Si_In–Zn_In", "note": "It lies on site 2 of In's 2 kinds (6 O at a mean 2.19 Å in the crystal) and site 2 of In's 2 kinds (6 O at a mean 2.19 Å in the crystal). Its own record has further notes. r²SCAN's rests on an extended curve.", "HSE06": 0.0, "DD-r²SCAN": 0.03, "HISS": 0.04, "r²SCAN": 0.0}]}, {"quantity": "the classical barrier to capturing a hole, in eV, where the level is in the gap and the curves give one under 2.5", "methods_and_checks": ["DFT, in supercells of 120 to 224 sites, with the screened hybrid HSE06, r²SCAN with 1/ε∞ of exact exchange (DD-r²SCAN), the middle-range hybrid HISS and plain r²SCAN. Each has its own band edges and its own curves, along the line between the two charges' minima. A small v is a vacancy. These missed their lab check: half of 16 in HSE06 were 0.12 to 2.3 eV where the measured activation energy is under 0.09, so a high one doesn't show that the real capture is slow."], "members": [{"member": "Si_In–v_In", "note": "It lies on site 2 of In's 2 kinds (6 O at a mean 2.19 Å in the crystal) and site 2 of In's 2 kinds (6 O at a mean 2.19 Å in the crystal). 0 is never the stable charge. Its own record has further notes. HSE06's, DD-r²SCAN's and r²SCAN's rest on an extended curve.", "HSE06": 0.07, "r²SCAN": 0.02}, {"member": "Si_In–Zn_In", "note": "It lies on site 2 of In's 2 kinds (6 O at a mean 2.19 Å in the crystal) and site 2 of In's 2 kinds (6 O at a mean 2.19 Å in the crystal). Its own record has further notes. HSE06's, DD-r²SCAN's, HISS's and r²SCAN's rest on an extended curve.", "HSE06": 0.01, "DD-r²SCAN": 0.03, "HISS": 0.0, "r²SCAN": 0.04}]}]}